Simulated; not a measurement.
{"step": "TiBr3* → TiBr2* + Br*", "face": "C54-TiSi₂(111)", "about": "Part of a network of reactions for the thermal atomic layer deposition of TiSi2 on itself. The slab was cut from the crystal at rev-vdW-DF2's lattice (a = 4.805, b = 8.267, c = 8.541 Å), and is 6.9 Å thick, with its lowest 42% of atoms held and Si outermost. In rev-vdW-DF2 it had the lowest surface energy of 26 endings of 9 low-index faces that aren't polar, each in its smallest cell, at chemical potentials midway between those of the film's equilibria with its two neighbouring solids. In rev-vdW-DF2's tests of this slab with Cl, CO and an adatom, a finer k-mesh than the energies' moved an energy of adsorption by up to 0.01 eV (1.1%), a wider cell (where the site was the same) by 0.006 eV (0.5%), and more held layers by 0.04 eV (3.5%), where the percentages are of those energies' mean size. The film is taken to be this form of the crystal, though it may grow in another, or be amorphous.", "method": "Plane-wave PAW DFT in our DFT code. rev-vdW-DF2 made the structures and vibrations, from starts that learned potentials proposed, and r²SCAN+rVV10, optB88-vdW and RPBE are single points on those structures. optB88-vdW is close kin to rev-vdW-DF2, so their agreement shows little, and RPBE has no dispersion, so it binds large fragments too weakly. A star marks what is adsorbed. Each fragment is alone in its cell on a clean face, where a film that grows is crowded and rough. Energies are electronic, with no zero-point energy unless they say so. The slab is Ti24Si48, with its lowest 30 atoms held, in a cell of 1.36 nm² by 22.5 Å, with a dipole correction. Its k-mesh is 2×2 shifted for structures and 3×3 for energies, which are extrapolated from a Gaussian smearing of 0.2 eV. Each energy had a search for lower electronic states. rev-vdW-DF2's also tested for a magnet, and the other methods have spin only where it found one. Wavenumbers are with the slab held still, so by the reduced mass the stretch of a bond to one of its atoms is too low, by up to about half where that atom is much the lighter. Reactants and products are each at their lowest found, and apart, from runs that aren't among those timed here. Atoms count as bonded within 1.22 times the sum of their covalent radii plus 0.1 Å, and hollows of different stacking aren't told apart.", "search": "The learned potential PET-MAD began 18 scans and 40 guesses with the bonds half made, and refined the lowest, which it also tried at 24 other places. Another learned potential climbed from 32 copies of the lowest tops. DFT tried 4 of the lowest paths, and a lower one may exist. Moves between sites and conformers are taken to be faster than the step. One calculator jumped between all these structures, which is the likely cause of any warning on its trajectory's energy.", "known_errors": ["Against 15 barriers of small molecules on Ru, Rh, Ir and NiAl, derived from measurements (three are those of functionals that match molecular beams, one of them RPBE), the mean absolute error was 0.41 eV (46% of the mean size) in rev-vdW-DF2, 0.50 (55%) in r²SCAN+rVV10, 0.35 (39%) in optB88-vdW and 0.16 (18%) in RPBE. On average rev-vdW-DF2 put the 7 from the gas 0.56 eV (77%) too low, the 5 splittings on the surface 0.29 eV (31%) too low and the 3 recombinations 0.28 eV (22%) too high. In rev-vdW-DF2, 29 differences between them of over 0.2 eV (0.87 on average) were 58% off, and 86% had the right sign. So rev-vdW-DF2 missed our pass mark (0.2 eV and 25%, with differences under 50% off and 85% right in sign). RPBE met it. Trends between faces are barely tested. No measured case had a halogen, a precursor or a large ligand, or was on Mo or a silicide.", "In all 26 whole reactions that were checked against tabulated enthalpies (of metal halides, carbonyls and RuO₄), all four methods put the way from the gaseous precursor to the film too far uphill, by a mean 1.6 to 1.9 eV a molecule (47% to 57% of the mean size). Their spread doesn't show this error, and how it's shared among the steps is unknown.", "A random 162 steps were searched again on PET-MAD alone, about three times as hard and from another seed. In rev-vdW-DF2 its top was over 0.1 eV lower (about 14% of a typical barrier) in 24, and that much higher in 11. Only 10 of the lower ones were converged saddles that lead to the products, and those were at most 0.5 eV lower.", "As a test of the program alone, VASP made r²SCAN+rVV10 single points on the same structures for 1099 steps of smaller fragments without spin. Its barriers differed from our DFT code's by a mean 0.004 eV (0.6% of their mean size), and by at most 0.03."], "outcome": "The top is a saddle that was converged on DFT's forces, with a negative curvature along its mode. DFT relaxations from its two sides gave the structures before and after it. Those could stop at 0.05 eV/Å, so either may be a shelf and no true minimum.", "top_above_the_reactants_eV": {"rev-vdW-DF2": 0.14, "r²SCAN+rVV10": 0.12, "optB88-vdW": 0.08, "RPBE": -0.09, "range": "0.23 eV, 214% of their mean size (0.06 eV without RPBE)"}, "reaction_energy_eV": {"rev-vdW-DF2": -0.04, "r²SCAN+rVV10": -0.09, "optB88-vdW": -0.06, "RPBE": -0.25, "range": "0.21 eV, 191% of their mean size (0.05 eV without RPBE)", "signs": "agree"}, "rates": {"about": "By transition-state theory, at kT/h over the highest in free energy of the top and the two sides, with no tunnelling, diffusion or count of equivalent paths. Where two fragments meet, a constant is per site, and is to be multiplied by both coverages. The adsorbate's atoms vibrate harmonically on a rigid slab, with imaginary modes and those under 50 cm⁻¹ raised to that, which understates the entropy of what is loosely bound.", "°C": [200, 300, 400], "forward": {"rev-vdW-DF2_zero_point_change_to_the_top_eV": 0.0, "rev-vdW-DF2_prefactor_over_the_top_at_300_°C_per_s": "1.7e+12", "log10_rate_constant_per_s": {"rev-vdW-DF2": [10.8, 11.0, 11.2], "r²SCAN+rVV10": [11.0, 11.2, 11.4], "optB88-vdW": [11.4, 11.5, 11.6], "RPBE": [13.0, 13.0, 12.9], "range": [2.2, 2.0, 1.7], "range_without_RPBE": [0.6, 0.5, 0.4]}}, "backward": {"rev-vdW-DF2_zero_point_change_to_the_top_eV": 0.0, "rev-vdW-DF2_prefactor_over_the_top_at_300_°C_per_s": "1.6e+12", "log10_rate_constant_per_s": {"rev-vdW-DF2": [10.3, 10.7, 10.9], "r²SCAN+rVV10": [10.1, 10.5, 10.7], "optB88-vdW": [10.7, 11.0, 11.2], "RPBE": [10.3, 10.8, 11.0], "range": [0.6, 0.5, 0.5], "range_without_RPBE": [0.6, 0.5, 0.5]}}}, "in_rev-vdW-DF2": {"apart": {"TiBr3*": "Ti to 4 Si and 2 Ti; Br to 1 Ti (×2)", "TiBr2*": "Ti to 4 Si and 1 Ti; Br to 1 Ti", "Br*": "Br to 1 Si and 1 Ti"}, "along_the_path": {"before": {"eV_against_the_top_on_the_structures_mesh": -0.01, "parting_Ti1–Br2_Å": 2.88, "bonded": "Ti to 4 Si and 1 Ti; Br to 1 Si; Br to 1 Ti"}, "top": {"eV_against_the_top_on_the_structures_mesh": 0.0, "parting_Ti1–Br2_Å": 3.1, "bonded": "Ti to 4 Si and 1 Ti; Br to 1 Si; Br to 1 Ti"}, "after": {"eV_against_the_top_on_the_structures_mesh": -0.29, "parting_Ti1–Br2_Å": 4.36, "bonded": "Ti to 4 Si and 1 Ti; Br to 1 Si and 1 Ti; Br to 1 Ti"}}, "at_the_top": {"bonds_to_the_slab_Å": {"Ti1–Si(s)": [2.7, 2.72, 2.76, 2.95], "Ti1–Ti(s)": [2.81], "Br2–Si(s)": [2.36], "Br4–Ti(s)": [2.89]}, "own_bonds_Å": {"Ti1–Br2": 3.1, "Ti1–Br3": 2.43, "Ti1–Br4": 2.53}, "bader_charge_e": -0.34, "bader_charges_e": {"Ti1": 1.33, "Br2": -0.6, "Br3": -0.53, "Br4": -0.54}, "work_function_eV": {"clean": 4.68, "with_it": 5.11}, "d_band_centre_of_the_bonded_atoms_when_clean_eV": 1.08, "largest_move_of_a_slab_atom_Å": 0.27, "wavenumbers_cm-1": "19i 33 38 53 57 71 89 114 129 168 225 291", "structure_Å": "Ti1 0.00 0.00 0.93; Br2 1.28 -2.29 2.60; Br3 1.09 1.50 2.50; Br4 -2.17 -0.85 1.90; Ti(s) 0.01 0.26 -1.87; Si(s) -0.85 -2.03 -0.75; Si(s) 1.81 1.75 -0.61; Si(s) 1.38 -2.24 0.24; Si(s) -1.79 1.79 -0.01; Ti(s) -2.90 -0.51 -0.87"}}, "notes": ["In RPBE the top lies below the reactants or the products, so the barrier is only the rise to the higher of those."], "run_times": ["a search for a fragment's poses with the learned potential PET-MAD (76 atoms): 427 s on 16 vCPUs (AMD EPYC).", "a search for a step's saddles with the learned potential PET-MAD (76 atoms): 461 s on 16 vCPUs (AMD EPYC).", "rev-vdW-DF2 search for a saddle and its ends in our DFT code, with the learned potential PET-MAD choosing the steps, 2 runs (76 atoms): 308 to 661 s each on 16 vCPUs (AMD EPYC).", "rev-vdW-DF2 relaxation of a slab in our DFT code (72 atoms): 25 s on 16 vCPUs (AMD EPYC).", "rev-vdW-DF2 single point on a slab in our DFT code, with a search for lower electronic states, 3 runs (72 to 76 atoms): 15 to 266 s each on 16 vCPUs (AMD EPYC).", "r²SCAN+rVV10 single point on a slab in our DFT code, with a search for lower electronic states, 2 runs (72 to 76 atoms): 68 to 77 s each on 16 vCPUs (AMD EPYC).", "optB88-vdW single point on a slab in our DFT code, with a search for lower electronic states, 2 runs (72 to 76 atoms): 23 to 39 s each on 16 vCPUs (AMD EPYC).", "RPBE single point on a slab in our DFT code, with a search for lower electronic states, 2 runs (72 to 76 atoms): 30 to 31 s each on 16 vCPUs (AMD EPYC).", "searches for saddles and their ends with a learned potential, and not DFT (76 atoms): 18 s on one shared H100.", "rev-vdW-DF2 force constants of an adsorbate by finite differences in our DFT code (76 atoms): 302 s on 16 vCPUs (AMD EPYC)."]}